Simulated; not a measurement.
{"conductor": "Ir (fcc)", "boundary": "Σ5 (210)[001] symmetric tilt boundary", "disorientation_deg": 36.9, "guest": "Mo", "series": ["The resistance that guests add to the Σ5 (210)[001] symmetric tilt boundary of Ir (fcc)", "The resistance that Mo adds to conductors' grain boundaries"], "method": "Landauer transmission at zero bias between two semi-infinite perfect crystals, from plane-wave PAW DFT in our DFT code, in r²SCAN, PBEsol, LAK (the meta-GGA of Lebeda, Aschebrock and Kümmel) and PBEsol+SOC (with spin–orbit coupling), all on one structure. The junction's potential comes from a slab of 55 atoms, with about 15 Å or more of each crystal, k-points that span 38 Å or more, a Gaussian smearing of 0.1 eV and no search for lower electronic states. Each crystal's potential comes from a bulk run of its own. The plane waves fade out smoothly around 570 eV in r²SCAN, 330 eV in PBEsol, 570 eV in LAK and 330 eV in PBEsol+SOC. The conductance per area, G, is averaged over the electrons' energies at 300 K, with the atoms at rest, and is summed over 915 inequivalent k-points in r²SCAN, which the program refined. With G₁ and G₂ the perfect crystals' ballistic conductances, the specific resistance is 1/G − (1/G₁ + 1/G₂)/2, a formula that takes the arriving electrons' directions to be randomised. 1 fΩ m² is 10⁻¹⁵ Ω m². Those sizes and methods are of the cell with 6.05 guests per nm². The clean boundary has the same cutoffs, in its own repeat.", "structure_found_by": "The clean boundary is flat, ordered and at 0 K. 5,099 trials on interatomic potentials, ranked by the learned potential PET-MAD, proposed its forms. r²SCAN relaxed the best in a periodic bicrystal, whose boundaries are about 13 Å apart, and this is the lowest that ended soundly, or the simplest that ties with it. It was then set between two perfect crystals at r²SCAN's lattice, which were held at the offset of that bicrystal's grains, and r²SCAN relaxed the 18 Å between them again, in a slab with about 7 Å or more of each. At 1.21 guests per nm², a learned potential proposed the guest's sites, r²SCAN relaxed 8 of them, and the lowest sound one was taken. Each denser cell starts from that site in a smaller repeat, with no new search, so it needn't be the lowest form at its coverage, and whether it would form wasn't calculated. Every cell was relaxed as a bicrystal with guests at one of its two boundaries, whose grains could part and slide, and then between perfect crystals as the clean one was. The guests are an ordered array, and not a random one. The dilute guest had no moment over 0.1 μB, so no cell has spin.", "tests": "On 15 ordered grain boundaries in 11 conductors, 25 Å of each crystal in the slab changed the resistance by at most 0.5%. Relaxing a region about 10 Å thicker around each of those boundaries changed its resistance by at most 2%. As a second code, SIESTA with TBtrans repeated 200 of our smaller ordered boundaries in PBEsol, on the same structures and by the same formula. Of those, 95 had a guest, and 183 were drawn at random. It gave no result on 2 more. Our DFT code's whole resistance differed from SIESTA's by a median 1.3%, and by at most 20%. In seven null tests, in which the guest was the host's own atom in a shaken supercell, the resistance came within 1.5% of the clean boundary's, and our margin for a real change is twice that. Without the refined run, what the guests add in the main method moved by a median 0.2% of the clean boundary's resistance, and by at most 3%, in 51 cells of 19 cases. A null test at copper's coherent twin was then 3.6% off, so without that run the margin is 7% at a boundary that reflects under a tenth.", "lab_check": "We found no usable measurement of what a known amount of an impurity adds to a boundary's resistance. On elemental metals' clean boundaries this method missed its lab check, as in earlier studies, since real polycrystals resisted up to several times as much.", "the_dilute_site": {"about": "In r²SCAN, PBEsol and RPBE, on r²SCAN's structures, scaled to each method's lattice, at a fixed length and at 0 K. A negative energy favours the boundary over the guest's lowest site in the bulk. In 20 tests, twice the area moved such an energy by about 0.04 eV on average (3 to 6% of the mean size), and by 0.2 eV at most. The lab check above isn't of these energies.", "sort": "in place of Ir", "distance_from_the_boundary's_plane_A": 2.67, "segregation_energy_eV": {"r²SCAN": -0.09, "PBEsol": -0.09, "RPBE": -0.08}}, "by_coverage": [{"guests_per_nm2": 1.21, "guests'_spacing_along_their_rows_and_between_those_A": [8.6, 9.6], "doubts": ["Some of these results are doubtful; see the notes after them."], "results": {"r²SCAN": {"specific_resistance_fOhm_m2": 0.526, "conductance_per_fOhm_m2": 0.9872, "perfect_crystal's_ballistic_conductance_per_fOhm_m2": 2.05, "percent_of_channels_reflected": 51.9, "program's_estimate_of_the_k_sum's_error_in_the_conductance_percent": 0.9}, "PBEsol": {"specific_resistance_fOhm_m2": 0.514, "conductance_per_fOhm_m2": 1.002, "perfect_crystal's_ballistic_conductance_per_fOhm_m2": 2.07, "percent_of_channels_reflected": 51.5, "program's_estimate_of_the_k_sum's_error_in_the_conductance_percent": 0.8}, "LAK": {"specific_resistance_fOhm_m2": 0.558, "conductance_per_fOhm_m2": 0.9501, "perfect_crystal's_ballistic_conductance_per_fOhm_m2": 2.02, "percent_of_channels_reflected": 53.0, "program's_estimate_of_the_k_sum's_error_in_the_conductance_percent": 0.9}, "PBEsol+SOC": {"specific_resistance_fOhm_m2": 0.563, "conductance_per_fOhm_m2": 0.931, "perfect_crystal's_ballistic_conductance_per_fOhm_m2": 1.96, "percent_of_channels_reflected": 52.4, "program's_estimate_of_the_k_sum's_error_in_the_conductance_percent": 0.9}}, "clean_boundary's_specific_resistance_fOhm_m2": {"r²SCAN": 0.456, "PBEsol": 0.448, "LAK": 0.485, "PBEsol+SOC": 0.496}, "added_resistance_fOhm_m2": {"r²SCAN": 0.07, "PBEsol": 0.067, "LAK": 0.073, "PBEsol+SOC": 0.066}, "added_as_percent_of_the_clean": {"r²SCAN": 15, "PBEsol": 15, "LAK": 15, "PBEsol+SOC": 13}, "agreement": "All 4 methods with a value have it raise the resistance, by 13% to 15%.", "in_r²SCAN": {"guest's_neighbours_within_1.25_times_its_shortest_bonds_A": {"Ir": [2.59, 2.59, 2.68, 2.68, 2.7, 2.73, 2.75, 2.75, 2.75, 2.75, 2.77, 2.83]}, "widening_over_the_clean_boundary_A": 0.0, "grains'_slide_from_the_start_A": 0.07, "largest_change_in_a_distance_under_3.5_A_from_the_start_A": 0.04, "guest's_Bader_charge_e": 1.23}, "notes_on_the_results": {"doubts": ["In r²SCAN and PBEsol and LAK and PBEsol+SOC this cell or the clean one lacks the second, refined self-consistent run, so their difference is less sure."]}}, {"guests_per_nm2": 3.03, "guests'_spacing_along_their_rows_and_between_those_A": [4.7, 7.0], "doubts": ["Some of these results are doubtful; see the notes after them."], "results": {"r²SCAN": {"specific_resistance_fOhm_m2": 0.654, "conductance_per_fOhm_m2": 0.8752, "perfect_crystal's_ballistic_conductance_per_fOhm_m2": 2.05, "percent_of_channels_reflected": 57.2, "program's_estimate_of_the_k_sum's_error_in_the_conductance_percent": 0.9}, "PBEsol": {"specific_resistance_fOhm_m2": 0.637, "conductance_per_fOhm_m2": 0.8914, "perfect_crystal's_ballistic_conductance_per_fOhm_m2": 2.06, "percent_of_channels_reflected": 56.8, "program's_estimate_of_the_k_sum's_error_in_the_conductance_percent": 0.8}, "LAK": {"specific_resistance_fOhm_m2": 0.693, "conductance_per_fOhm_m2": 0.8412, "perfect_crystal's_ballistic_conductance_per_fOhm_m2": 2.02, "percent_of_channels_reflected": 58.3, "program's_estimate_of_the_k_sum's_error_in_the_conductance_percent": 0.8}, "PBEsol+SOC": {"specific_resistance_fOhm_m2": 0.685, "conductance_per_fOhm_m2": 0.8358, "perfect_crystal's_ballistic_conductance_per_fOhm_m2": 1.96, "percent_of_channels_reflected": 57.3, "program's_estimate_of_the_k_sum's_error_in_the_conductance_percent": 0.9}}, "clean_boundary's_specific_resistance_fOhm_m2": {"r²SCAN": 0.456, "PBEsol": 0.448, "LAK": 0.485, "PBEsol+SOC": 0.496}, "added_resistance_fOhm_m2": {"r²SCAN": 0.198, "PBEsol": 0.189, "LAK": 0.208, "PBEsol+SOC": 0.189}, "added_as_percent_of_the_clean": {"r²SCAN": 44, "PBEsol": 42, "LAK": 43, "PBEsol+SOC": 38}, "agreement": "All 4 methods with a value have it raise the resistance, by 38% to 44%.", "in_r²SCAN": {"guest's_neighbours_within_1.25_times_its_shortest_bonds_A": {"Ir": [2.58, 2.59, 2.67, 2.69, 2.7, 2.74, 2.75, 2.75, 2.76, 2.77, 2.78, 2.81]}, "widening_over_the_clean_boundary_A": 0.01, "grains'_slide_from_the_start_A": 0.11, "largest_change_in_a_distance_under_3.5_A_from_the_start_A": 0.08, "guest's_Bader_charge_e": 1.22}, "notes_on_the_results": {"doubts": ["In r²SCAN and PBEsol and LAK and PBEsol+SOC this cell or the clean one lacks the second, refined self-consistent run, so their difference is less sure."]}}, {"guests_per_nm2": 6.05, "guests'_spacing_along_their_rows_and_between_those_A": [3.8, 4.3], "doubts": ["Some of these results are doubtful; see the notes after them."], "results": {"r²SCAN": {"specific_resistance_fOhm_m2": 0.98, "conductance_per_fOhm_m2": 0.6815, "perfect_crystal's_ballistic_conductance_per_fOhm_m2": 2.05, "percent_of_channels_reflected": 66.8, "program's_estimate_of_the_k_sum's_error_in_the_conductance_percent": 0.8}, "PBEsol": {"specific_resistance_fOhm_m2": 0.938, "conductance_per_fOhm_m2": 0.7032, "perfect_crystal's_ballistic_conductance_per_fOhm_m2": 2.06, "percent_of_channels_reflected": 65.9, "program's_estimate_of_the_k_sum's_error_in_the_conductance_percent": 0.8}, "LAK": {"specific_resistance_fOhm_m2": 1.06, "conductance_per_fOhm_m2": 0.6432, "perfect_crystal's_ballistic_conductance_per_fOhm_m2": 2.02, "percent_of_channels_reflected": 68.2, "program's_estimate_of_the_k_sum's_error_in_the_conductance_percent": 0.8}, "PBEsol+SOC": {"specific_resistance_fOhm_m2": 1.01, "conductance_per_fOhm_m2": 0.6576, "perfect_crystal's_ballistic_conductance_per_fOhm_m2": 1.96, "percent_of_channels_reflected": 66.4, "program's_estimate_of_the_k_sum's_error_in_the_conductance_percent": 0.9}}, "clean_boundary's_specific_resistance_fOhm_m2": {"r²SCAN": 0.456, "PBEsol": 0.448, "LAK": 0.485, "PBEsol+SOC": 0.496}, "added_resistance_fOhm_m2": {"r²SCAN": 0.524, "PBEsol": 0.49, "LAK": 0.575, "PBEsol+SOC": 0.513}, "added_as_percent_of_the_clean": {"r²SCAN": 115, "PBEsol": 109, "LAK": 119, "PBEsol+SOC": 103}, "agreement": "All 4 methods with a value have it raise the resistance, by 103% to 119%.", "in_r²SCAN": {"guest's_neighbours_within_1.25_times_its_shortest_bonds_A": {"Ir": [2.59, 2.59, 2.66, 2.66, 2.72, 2.75, 2.75, 2.76, 2.76, 2.77, 2.77, 2.8]}, "widening_over_the_clean_boundary_A": 0.02, "grains'_slide_from_the_start_A": 0.13, "largest_change_in_a_distance_under_3.5_A_from_the_start_A": 0.08, "guest's_Bader_charge_e": 1.21}, "notes_on_the_results": {"doubts": ["In r²SCAN and PBEsol and LAK and PBEsol+SOC this cell or the clean one lacks the second, refined self-consistent run, so their difference is less sure."]}}], "the_boundary": {"about": "In r²SCAN, for the clean boundary in the periodic bicrystal. A bond joins atoms within 3.28 Å. An atom is disturbed if its neighbours lie, as a root mean square, over a tenth of the shortest bond from their places in either grain.", "lattice_constants_A": [3.845, 3.845, 3.845], "energy_J_m2": 1.634, "excess_volume_A3_per_A2": 0.4, "repeat's_area_A2": 16.5, "the_boundary's_plane_is": "a mirror", "disturbed_atoms_per_nm2": 30.3, "net_bonds_missing_per_nm2": 18.2, "shortest_distances_A": {"bicrystal": {"Ir–Ir": 2.41}, "bulk": {"Ir–Ir": 2.72}}}, "structure_at_6.05_guests_per_nm2": {"guest's_place_among_the_atoms_between_counted_from_0": 13, "repeat_in_the_plane_A": [[3.845, 0.0, 0.0], [1.9225, 4.2988, 0.0]], "lower_crystal": {"fills_the_heights_below_A": 4.038, "vectors_A": [[-3.845, 0.0, 0.0], [-1.9225, -4.2988, 0.0], [-1.9225, -1.7195, 0.8598]], "atoms_A": [["Ir", 3.85, 1.248, 7.047]]}, "atoms_between_A": [["Ir", 3.85, 2.116, 4.454], ["Ir", 1.927, 0.387, 5.333], ["Ir", 1.927, 2.968, 6.196], ["Ir", 3.85, 1.259, 7.008], ["Ir", 3.849, 3.83, 7.916], ["Ir", 1.927, 2.116, 8.779], ["Ir", 3.849, 0.42, 9.58], ["Ir", 3.849, 2.963, 10.49], ["Ir", 1.927, 1.239, 11.397], ["Ir", 1.927, 3.8, 12.055], ["Ir", 3.848, 1.956, 13.31], ["Ir", 1.925, 3.632, 14.471], ["Ir", 1.925, 1.134, 15.186], ["Mo", 3.847, 2.794, 15.987], ["Ir", 3.848, 0.246, 16.927], ["Ir", 1.925, 1.961, 17.772], ["Ir", 3.847, 3.654, 18.61], ["Ir", 3.847, 1.073, 19.542], ["Ir", 1.925, 2.803, 20.35], ["Ir", 1.925, 0.232, 21.224], ["Ir", 3.847, 1.956, 22.094]], "upper_crystal": {"fills_the_heights_above_A": 22.514, "vectors_A": [[3.845, 0.0, 0.0], [1.9225, 4.2988, 0.0], [1.9225, 1.7195, 0.8598]], "atoms_A": [["Ir", 1.925, 2.809, 20.364]]}}, "run_times": ["r²SCAN relaxation between two leads, in our DFT code, 2 runs (37 atoms): 56 to 268 s each on 16 vCPUs (AMD EPYC, AMD EPYC 9755).", "r²SCAN relaxation of a bicrystal and its third vector, in our DFT code (150 atoms): 986 s on 32 vCPUs (AMD EPYC 9755).", "r²SCAN relaxation of a bicrystal and its third vector, in our DFT code (150 atoms): 14 s on one H100.", "r²SCAN relaxation between two leads, in our DFT code, 2 runs (74 to 185 atoms): 204 to 3,148 s each on 32 vCPUs (AMD EPYC 9755, Intel Xeon).", "r²SCAN transmission in our DFT code, 2 runs (110 to 275 atoms): 98 to 573 s each on one H100.", "PBEsol transmission in our DFT code, 2 runs (110 to 275 atoms): 75 to 370 s each on one H100.", "LAK transmission in our DFT code, 2 runs (110 to 275 atoms): 103 to 583 s each on one H100.", "PBEsol+SOC transmission in our DFT code, 3 runs (55 to 275 atoms): 139 to 3,167 s each on one H100.", "r²SCAN transmission in our DFT code, 2 runs (55 atoms): 413 to 1,317 s each on 16 vCPUs (AMD EPYC, Intel Xeon 6975P-C).", "PBEsol transmission in our DFT code, 2 runs (55 atoms): 478 to 947 s each on 16 vCPUs (AMD EPYC, Intel Xeon 6975P-C).", "LAK transmission in our DFT code, 2 runs (55 atoms): 448 to 1,372 s each on 16 vCPUs (AMD EPYC, Intel Xeon 6975P-C).", "PBEsol+SOC transmission in our DFT code (55 atoms): 3,460 s on 32 vCPUs (Intel Xeon).", "r²SCAN relaxation of a bicrystal and its third vector, in our DFT code, 4 runs (30 to 60 atoms): 53 to 165 s each on 16 vCPUs (AMD EPYC, Intel Xeon)."]}